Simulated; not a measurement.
{"formula": "AuCN", "space_group": "P6mm", "property": "band gap under pressure", "method": {"name": "r²SCAN+rVV10, from cells of slightly less and more volume with the shape and atoms relaxed, at 0 K", "program": "dft", "known_error": "In our tests of r²SCAN on nine mostly stiff crystals without moments, the gap's dE/d ln V was on average 1.0 eV from the measured one and its dE/dP 7 meV per GPa, though a soft crystal's error per GPa can be many times that."}, "notes": ["Its molecules, chains or layers are only weakly bound to one another, so the modulus, and any slope per GPa, is rough.", "The slopes leave out spin–orbit coupling, which can change them.", "The remaining notes are on the crystal's structure and ground state.", "With spin–orbit coupling a gap in r²SCAN+rVV10 is usually too narrow, so it needn't be nearer the real one than the gap without."], "caution": "The crystal's structure or ground state is in some doubt; see the notes after the results.", "values": {"gap_slope_with_pressure_meV_per_GPa": -267, "gap_slope_with_log_volume_eV": 6.6, "least_direct_gap_slope_with_log_volume_eV": 6.17, "hydrostatic_bulk_modulus_GPa": 24.7}, "structure": {"cell": {"a": 3.325, "c": 5.073}, "sites": [["Au", "1a", 0, 0, 0], ["C", "1a", 0, 0, 0.3804], ["N", "1a", 0, 0, 0.6082]], "relaxed_in": "r²SCAN+rVV10", "starting_structure": "a calculated one from the Materials Project"}, "ground_state": {"method": "r²SCAN+rVV10", "program": "dft", "energy_above_hull_meV_per_atom": 396, "band_gap_eV": 1.0, "band_gap_with_spin_orbit_eV": 0.86, "magnetic_order": "none"}, "notes_on_the_results": {"notes": ["With 2% less and more volume (steps of 0.02 in ln V), and the shape and atoms relaxed, the pressure changes by +0.53 and −0.46 GPa, which is a bulk modulus of 24.7 GPa. Each 1% of volume changes a by 0.49% and c by 0.01%.", "The r²SCAN+rVV10 gap changes by −138 meV when squeezed and by +126 meV when stretched, so dE/d ln V is 6.60 eV and dE/dP is −266.9 meV per GPa.", "The least direct gap changes by −125 meV when squeezed and by +122 meV when stretched, so its dE/d ln V is 6.17 eV and its dE/dP is −249.4 meV per GPa.", "The remaining notes are on the crystal's structure and ground state.", "At its size, the gap in r²SCAN+rVV10 is typically 20 to 40% too narrow, by our tests, and can be under half the real one."]}, "run_times": {"this_property": ["r²SCAN+rVV10 relaxation in a fixed cell, 5 runs (3 atoms, 968 k-points): from 7 s (1 step) to 11 s (4 steps) on 4 vCPUs (AMD EPYC), summing to 43 s.", "r²SCAN+rVV10 single point with band energies, 3 runs (3 atoms, 245 k-points, bands at 62 k-points): 5 s each on 4 vCPUs (AMD EPYC), summing to 15 s.", "Together these used 3.9 vCPU-minutes."]}}